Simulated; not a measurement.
{"formula": "SrCuW2O8", "space_group": "P-1", "property": "effective masses", "method": {"name": "r²SCAN without spin–orbit coupling or phonons, as the bare bands' conductivity masses, averaged over each edge's carriers at 300 K", "program": "The DFT code and BoltzTraP2 26.3.1"}, "notes": ["A carrier's mass is the harmonic mean over directions.", "The distance to the next band is the least at one k-point, among the states within 0.1 eV of the edge.", "The moments are held in their order, which a real crystal may have lost at 300 K. Another order, even of nearly the same energy, can halve or double a heavy mass.", "Values are capped at 50 mₑ. A heavier mass is only rough, and the interpolation's noise can make it far too light.", "The remaining notes are on the crystal's structure and ground state.", "r²SCAN can choose the wrong magnetic order, or give one to a crystal that really has none."], "caution": "Some of these results are doubtful; see the notes after them.", "structure": {"cell": {"a": 4.85, "b": 5.907, "c": 6.54, "alpha": 71.22, "beta": 90.33, "gamma": 68.26}, "sites": [["Sr", "1a", 0, 0, 0], ["Cu", "1f", 0.5, 0, 0.5], ["W", "2i", 0.2492, 0.5256, 0.659], ["O", "2i", 0.1608, 0.2993, 0.4858], ["O", "2i", 0.2098, 0.3328, 0.9143], ["O", "2i", 0.2953, 0.7922, 0.7129], ["O", "2i", 0.3565, 0.6963, 0.3363]], "relaxed_in": "r²SCAN", "starting_structure": "a calculated one from the Alexandria database"}, "values": {"electron_mass_mₑ": 6.8, "electron_masses_by_direction_mₑ": {"at 11° from b": 3.1, "at 11° from a": 9.1, "at 2° from the normal to the ab plane": "over 50"}, "electron_density_of_states_mass_mₑ": 9.0, "effective_density_of_conduction_states_at_300_K_per_cm3": 6.7e+20, "distance_to_the_next_conduction_band_of_its_spin_eV": 1.94, "hole_mass_mₑ": 2.2, "hole_masses_by_direction_mₑ": {"at 21° from the normal to the ac plane": 0.93, "at 5° from a": 3.9, "normal to the ab plane": "over 50"}, "hole_density_of_states_mass_mₑ": 5.0, "effective_density_of_valence_states_at_300_K_per_cm3": 2.8e+20, "distance_to_the_next_valence_band_of_its_spin_eV": 0.22}, "ground_state": {"method": "r²SCAN", "program": "dft", "energy_above_hull_meV_per_atom": 49, "magnetic_order": "antiferromagnetic"}, "notes_on_the_results": {"notes": ["Electrons: 3.10 mₑ at 11° from b, 9.12 at 11° from a and 150 at 2° from the normal to the ab plane, with a harmonic mean of 6.84. Their density-of-states mass, with all bands and valleys, is 8.96 mₑ. At the edge's own wavevector, the next band of its spin lies 2.21 eV higher. Among the states within 0.1 eV of the edge, that vertical distance falls to about 1.94 eV.", "Holes: 0.93 mₑ at 21° from the normal to the ac plane, 3.86 at 5° from a and 360 normal to the ab plane, with a harmonic mean of 2.24. Their density-of-states mass, with all bands and valleys, is 4.97 mₑ. At the edge's own wavevector, the next band of its spin lies 0.33 eV lower. Among the states within 0.1 eV of the edge, that vertical distance falls to about 0.22 eV.", "The gap of these bands, 1.51 eV, is well under HSE06's, 3.65, but HSE06 can overstate the gaps of such compounds, so either may be the nearer.", "The magnetic cell is twice as large as the crystal's primitive cell. That folds the bands, so the next band can be the same one, brought from another wavevector.", "The remaining notes are on the crystal's structure and ground state.", "Without a U, the gap in r²SCAN of a compound with moments on an open d shell can be several times too narrow."], "on_the_method": {"known_error": "We have no test on magnets or on bands as narrow as its electrons', whose masses depend strongly on the functional, and whose real carriers often hop as small polarons."}}, "run_times": {"this_property": ["r²SCAN single point with band energies, 6 runs (24 atoms, 120 k-points, spin-polarised): from 21 s (bands at 1 k-point) to 94 s (bands at 320 k-points) on 16 vCPUs (AMD EPYC), summing to 6.0 min.", "BoltzTraP2, band interpolation and Boltzmann transport (24 atoms, 6 bands, 620 irreducible k-points): 11 s on 4 vCPUs (AMD EPYC).", "Together these used 97 vCPU-minutes."]}}